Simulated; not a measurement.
{"series": "A radical breaks one of a surface atom's bonds (the etchant: H; the surface: Si₀.₅Ge₀.₅(100)-(2×1), with one X on each dimer atom; the site: atom 54, (*Ge)(*Si)(*SiX)GeX; the bond: to *Ge (a back bond); the atom's end groups: X; the atom's bonds to the solid: 3; the atom that the radical attacks: the reacting one)", "what_changes": "the halogen X", "about": "These values are gathered from the members' own records, and the series may have further members that aren't given here. A pair of members is compared in the methods that have both. The methods disagree on it if two put it in opposite orders, each by more than any stated margin, and it's otherwise too close to tell if one is within that margin. Signs are counted likewise. A percentage is null where the mean size is within the margin. Agreement between methods doesn't show that they're right.", "quantities": [{"quantity": "the largest rise on the whole way from the reactants to the products, any desorption included, in eV", "methods_and_checks": ["Plane-wave PAW DFT on slabs in VASP 6.6.1, with no zero-point terms. A learned potential proposed the structures, r²SCAN+rVV10 converged them, and any other method is a single point on those. For five abstractions of H from silanes and germane by H or Br atoms in the gas, whose measured activation energies are 0.03 to 0.22 eV, r²SCAN+rVV10 and HSE06-D3(BJ) gave no barrier, and CCSD(T) on r²SCAN+rVV10's paths was 67% too low, so all missed our mark. The highest step of one atom's removal didn't predict the measured activation energies of eight whole etches of Si and SiO₂, and missed our mark. Three of those, all by halogens or their atoms, had a stage for which no path to a stable product was found, and the other five were off by 0.8 eV on average (about 80%). These checks, and any counts of repeated searches, are from calculations in our DFT code, another code. The quickest 26 of 28 steps that were searched afresh in both codes had the same sort of outcome, though in one a search found only a part of the path. Their r²SCAN+rVV10 barriers and other energies differed by a mean 0.018 eV (under 2%), and by at most 0.05 eV but for two reaction energies (0.13 and 0.28 eV), whose searches probably found different products. The other 2 weren't compared. RPBE has no dispersion term, so can put a state that dispersion binds, as it does a large adsorbed molecule, far too high. The methods' agreement is therefore also counted without it. A value “on a cluster” is a hybrid's on the slab, corrected to the named method on a cluster that is cut from it, and so isn't independent of that hybrid's."], "members": [{"member": "F", "note": "No saddle was found. Its own record lists a doubt. A search for the etchant's first reaction there has a record of its own. Its path was found by leading the etchant in along one line, and a free one may react elsewhere first.", "r²SCAN+rVV10": 0.0}, {"member": "Cl", "note": "No saddle was found. Its own record lists a doubt. Its path was found by leading the etchant in along one line, and a free one may react elsewhere first.", "r²SCAN+rVV10": 0.0}]}, {"quantity": "the reaction energy, in eV", "methods_and_checks": ["Plane-wave PAW DFT on slabs in VASP 6.6.1, with no zero-point terms. A learned potential proposed the structures, r²SCAN+rVV10 converged them, and any other method is a single point on those. For five abstractions of H from silanes and germane by H or Br atoms in the gas, whose measured activation energies are 0.03 to 0.22 eV, r²SCAN+rVV10 and HSE06-D3(BJ) gave no barrier, and CCSD(T) on r²SCAN+rVV10's paths was 67% too low, so all missed our mark. The highest step of one atom's removal didn't predict the measured activation energies of eight whole etches of Si and SiO₂, and missed our mark. Three of those, all by halogens or their atoms, had a stage for which no path to a stable product was found, and the other five were off by 0.8 eV on average (about 80%). These checks, and any counts of repeated searches, are from calculations in our DFT code, another code. The quickest 26 of 28 steps that were searched afresh in both codes had the same sort of outcome, though in one a search found only a part of the path. Their r²SCAN+rVV10 barriers and other energies differed by a mean 0.018 eV (under 2%), and by at most 0.05 eV but for two reaction energies (0.13 and 0.28 eV), whose searches probably found different products. The other 2 weren't compared. RPBE has no dispersion term, so can put a state that dispersion binds, as it does a large adsorbed molecule, far too high. The methods' agreement is therefore also counted without it. A value “on a cluster” is a hybrid's on the slab, corrected to the named method on a cluster that is cut from it, and so isn't independent of that hybrid's."], "members": [{"member": "F", "note": "Its own record lists a doubt. A search for the etchant's first reaction there has a record of its own. It's to the lowest product found. The path's own is -1.11 eV in r²SCAN+rVV10.", "r²SCAN+rVV10": -1.25, "HSE06-D3(BJ)": -1.05, "rev-vdW-DF2": -1.36, "RPBE": -1.03}, {"member": "Cl", "note": "Its own record lists a doubt.", "r²SCAN+rVV10": -0.89, "HSE06-D3(BJ)": -0.79, "rev-vdW-DF2": -1.02, "RPBE": -0.65, "ωB97M-V on a cluster": -0.89}], "agreement": {"margin": 0.03, "all methods but RPBE and ωB97M-V on a cluster": {"on_each_member's_sign": {"agree": 2, "disagree": 0}, "on_each_pair's_order": {"agree": 1, "disagree": 0}}, "all methods": {"on_each_member's_sign": {"agree": 2, "disagree": 0}, "on_each_pair's_order": {"agree": 1, "disagree": 0}}, "HSE06-D3(BJ) against r²SCAN+rVV10": {"on_each_member's_sign": {"agree": 2, "disagree": 0}, "on_each_pair's_order": {"agree": 1, "disagree": 0}, "mean_difference": 0.15, "mean_absolute_difference_as_percent_of_the_mean_size": 14.0, "mean_absolute_difference_in_changes_between_members_as_percent_of_their_mean_size": 27.8}, "rev-vdW-DF2 against r²SCAN+rVV10": {"on_each_member's_sign": {"agree": 2, "disagree": 0}, "on_each_pair's_order": {"agree": 1, "disagree": 0}, "mean_difference": -0.12, "mean_absolute_difference_as_percent_of_the_mean_size": 11.2, "mean_absolute_difference_in_changes_between_members_as_percent_of_their_mean_size": 5.6}, "RPBE against r²SCAN+rVV10": {"on_each_member's_sign": {"agree": 2, "disagree": 0}, "on_each_pair's_order": {"agree": 1, "disagree": 0}, "mean_difference": 0.23, "mean_absolute_difference_as_percent_of_the_mean_size": 21.5, "mean_absolute_difference_in_changes_between_members_as_percent_of_their_mean_size": 5.6}}}]}